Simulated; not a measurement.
{"formula": "Rb2Au3Tl", "space_group": "Pmma", "property": "Mössbauer parameters", "of": {"nucleus": "197Au"}, "method": {"name": "r²SCAN", "program": "dft", "known_error": "Those of linear gold(I) were 11 to 38% too small, and those of square-planar gold(III) up to 1.9 mm/s off, most of all where the measured one is near zero."}, "notes": ["Spin–orbit coupling is left out, which can move the gradients at and beside Au and Tl. In our tests it moved some heavy elements' by next to nothing, and Bi's in Bi₂Se₃ by over half.", "The line was fitted to shifts from −1.47 to +2.45 mm/s, so one outside that range may be further off."], "values": {"sites": {"Au1": {"isomer_shift_mm_per_s": null, "quadrupole_splitting_mm_per_s": -2.78, "Vzz_1e21_V_per_m2": -26.2, "asymmetry": 0.03, "Vzz_axis": "at 42° to its shortest bond (to Au)"}, "Au2": {"isomer_shift_mm_per_s": null, "quadrupole_splitting_mm_per_s": -2.96, "Vzz_1e21_V_per_m2": -27.9, "asymmetry": 0.07, "Vzz_axis": "towards a neighbouring Tl"}}}, "structure": {"cell": {"a": 5.719, "b": 6.833, "c": 9.123}, "sites": [["Rb", "2e", 0.25, 0, 0.3709], ["Rb", "2f", 0.25, 0.5, 0.1317], ["Au", "2a", 0, 0, 0], ["Au", "4k", 0.25, 0.2087, 0.7849], ["Tl", "2f", 0.25, 0.5, 0.5736]], "relaxed_in": "r²SCAN", "starting_structure": "a measured one from the Crystallography Open Database"}, "ground_state": {"method": "r²SCAN", "program": "dft", "energy_above_hull_meV_per_atom": 0, "magnetic_order": "none"}, "notes_on_the_results": {"notes": ["The parameters are for atoms at rest. Velocities are for the γ ray of 77.3 keV. The splitting has the sign of eQVzz, for the ground level's tabulated quadrupole moment Q of +547 mb (Stone, IAEA, INDC(NDS)-0833, 2021). A site's number counts its element's sites in the structure's order.", "At Au1 the isomer shift comes out as +3.05 mm/s.", "At Au2 the isomer shift comes out as +5.03 mm/s.", "By Löwdin's projections in the DFT code, Au1's d orbitals hold 9.81 electrons, and dxy + dx²−y² − (dxz + dyz)/2 − dz² is +0.07, with z along the axis of Vzz; Au2's d orbitals hold 9.82 electrons, and dxy + dx²−y² − (dxz + dyz)/2 − dz² is +0.09, with z along the axis of Vzz. These counts move charge from anions to cations, so they compare only between sites with like neighbours, and to about 0.03 electron. A positive imbalance makes Vzz more positive, but uneven p orbitals, which aren't counted, often outweigh it.", "The isomer shift is against a source in Pt, from the density at the nucleus by a straight line that is fitted to the measured shifts of 12 sites. It misses those by nearly a fifth of their range, so the shift isn't given as a value."]}, "run_times": {"this_property": ["r²SCAN single point with electric field gradients (12 atoms, 560 k-points): 48 s on 4 vCPUs (Intel Xeon).", "r²SCAN single point with electric field gradients on a coarser k-mesh as a check (12 atoms, 240 k-points): 76 s on 4 vCPUs (Intel Xeon).", "r²SCAN single point (12 atoms, 240 k-points): 16 s on 16 vCPUs (AMD EPYC).", "Together these used 13 vCPU-minutes."]}}